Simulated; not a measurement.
{"material": "amorphous C₆₁H₃₉ at 1.629 g/cm³", "family": "covalent amorphous films", "design": {"base": "C", "second": "H", "second_percent": 39, "third": null, "third_percent": 0, "fourth": null, "fourth_percent": 0, "packing": 64}, "nominal_atomic_percent": {"C": 61.0, "H": 39.0}, "method": "One cell of this glass, which learned potentials quenched from the melt and DFT then relaxed. One cell's values scatter about the glass's. Springs hindered gas molecules from forming while it was hot, and where there is Si they also hinder any O from bonding to C or H. The density is an input. So fast a quench leaves far more dangling bonds than a real film has, and the composition may really crystallise or unmix. VASP then calculated the cells in r²SCAN+rVV10 at one k-point, without spin. A cell counts as relaxed if no force is over 0.15 eV/Å. A learned potential proposes how the ions follow a strain or a field, and directions in which it slides are pinned. That can leave one cell's modulus a fifth too high. The moduli are Voigt's averages, an upper bound. Neighbours are counted within 0.4 Å of the sum of their covalent radii but not across four-membered rings, and their means are over the atoms other than hydrogen. The mean bond length averages each kind of bond's median, and leaves out bonds to hydrogen. The formation energy is from the elements' crystals and molecules, whose runs had their own cutoff and k-meshes, with no correction. The electrons' responses are plain r²SCAN's. The spectrum is of independent electrons on a finer mesh, with the empty bands raised by HSE06's shift. The index is at 633 nm, from ε∞ in a finite field, with that spectrum's dispersion. A defect's absorption can pull a cell's index below √ε∞.", "check_against_measurements": {"summary": "Against measurements on deposited films, at their measured densities, this method's mean error, and its root-mean-square error in a change, were: Young's modulus 15% high and 31% (9 cases, and 4 with no value); index 31% high and 76% (10 cases, and 7 with no value); dielectric constant κ 4% low and 23% (13 cases, and 1 with no value). Over amorphous materials of all sorts, they were 1% high and 2% for 50 bond lengths, and 1% high and 13% for 53 coordination numbers. The index did no better than predicting no change. No formation energy or thermal conductivity was compared.", "properties": {"Young's modulus": {"bar": "missed, with an error in a change of 31%, against a bar of 22% and 143% for predicting no change", "least_change_taken_as_resolved": "37%"}, "dielectric constant κ": {"bar": "missed, with an error in a change of 23%, against a bar of 15% and 40% for predicting no change", "least_change_taken_as_resolved": "27%"}, "mean bond length": {"bar": "missed, with an error in a change of 2.7% among films, against a bar of 2% and 22% for predicting no change", "least_change_taken_as_resolved": "4%"}, "mean coordination number": {"bar": "missed, with an error in a change of 13% (15% among films), against a bar of 10% and 69% for predicting no change", "least_change_taken_as_resolved": "17%"}}, "failed": {"refractive index": "an error in a change of 76%, against a bar of 3.5% and 18% for predicting no change"}}, "atoms_in_the_cell": {"C": 85, "H": 54}, "density_g_per_cm3": 1.629, "youngs_modulus_gpa": 76.982, "mean_coordination": 3.224, "mean_bond_length_angstrom": 1.433, "formation_energy_ev_per_atom": 0.127, "pressure_gpa": 4.098, "bulk_modulus_gpa": 64.561, "shear_modulus_gpa": 29.58, "hse06_gap_between_levels_at_gamma_ev": 0.769, "failures": ["It gave no response to a field. Its ε∞ was very uneven or far too large, as a level in the gap can make it, and is left out."], "structure_from_the_learned_potential": {"cubic_cell_side_angstrom": 10.311, "positions_angstrom": {"C": [[9.56, 7.96, 7.955], [7.998, 8.879, 4.496], [4.721, 8.214, 6.622], [6.884, 6.745, 10.004], [6.289, 8.971, 0.663], [6.892, 8.223, 9.98], [0.788, 6.176, 8.239], [8.299, 7.734, 2.365], [9.461, 5.97, 6.41], [5.958, 8.597, 3.169], [2.016, 0.203, 2.984], [10.225, 10.186, 8.744], [4.098, 9.02, 1.478], [2.506, 7.321, 5.873], [7.75, 4.172, 6.701], [4.12, 4.397, 10.167], [2.066, 4.193, 8.754], [7.308, 4.227, 5.382], [2.983, 4.971, 9.53], [1.832, 4.593, 4.552], [4.088, 2.268, 4.874], [2.673, 4.301, 5.588], [8.884, 4.392, 0.449], [2.544, 6.268, 9.915], [6.411, 2.814, 3.519], [4.143, 0.109, 1.746], [4.62, 5.939, 5.81], [8.889, 1.958, 8.23], [3.227, 6.997, 0.583], [7.956, 6.311, 2.01], [9.093, 4.635, 6.977], [10.06, 5.146, 2.561], [5.775, 4.109, 8.291], [7.279, 1.609, 3.687], [0.966, 0.678, 9.151], [7.903, 10.212, 9.149], [7.003, 3.615, 7.84], [10.071, 2.657, 8.154], [7.599, 8.884, 8.988], [0.718, 3.806, 4.304], [6.195, 3.601, 4.765], [5.627, 3.08, 2.411], [4.979, 4.324, 2.298], [5.432, 6.892, 1.538], [1.227, 8.255, 9.394], [2.099, 9.076, 10.174], [10.146, 3.95, 3.217], [4.251, 6.287, 1.259], [5.863, 2.685, 10.225], [4.077, 4.643, 5.584], [4.838, 1.097, 6.888], [1.506, 6.894, 9.198], [3.116, 8.406, 0.7], [8.104, 8.223, 7.761], [8.944, 0.486, 8.265], [9.272, 8.419, 1.751], [7.61, 2.557, 8.525], [7.449, 8.403, 3.379], [8.732, 1.949, 4.029], [5.435, 8.344, 1.726], [9.191, 5.522, 1.422], [10.103, 4.028, 7.731], [6.933, 2.023, 9.648], [4.197, 9.085, 7.495], [3.963, 7.102, 6.098], [0.967, 2.053, 8.689], [4.343, 4.843, 1.201], [0.094, 8.8, 8.741], [5.282, 0.762, 1.309], [2.102, 2.798, 8.858], [4.847, 3.536, 5.198], [4.853, 0.026, 7.941], [6.298, 0.047, 0.623], [5.209, 3.69, 9.514], [3.836, 1.361, 6.051], [5.266, 2.227, 1.21], [0.939, 4.786, 8.158], [3.033, 0.799, 2.364], [10.045, 6.762, 7.528], [2.512, 0.675, 6.089], [9.341, 2.728, 2.861], [7.183, 0.681, 10.048], [2.007, 0.124, 9.924], [6.71, 6.213, 1.117], [9.547, 9.86, 1.922]], "H": [[4.209, 2.482, 1.083], [8.76, 0.154, 7.229], [8.618, 6.466, 5.941], [0.054, 10.188, 1.291], [5.894, 10.138, 8.164], [7.869, 8.839, 6.895], [9.973, 2.073, 2.255], [4.414, 0.372, 8.88], [7.668, 5.799, 2.934], [7.253, 0.998, 2.787], [5.766, 1.642, 6.753], [9.773, 6.235, 0.84], [5.759, 8.31, 6.313], [5.706, 5.975, 5.869], [5.394, 7.924, 3.821], [1.929, 9.436, 3.042], [2.136, 5.338, 3.828], [7.997, 3.822, 0.699], [5.699, 9.607, 3.492], [4.664, 1.68, 4.164], [5.294, 4.909, 7.754], [2.348, 7.599, 4.823], [8.763, 2.521, 4.951], [9.879, 7.923, 1.008], [3.207, 8.887, 7.88], [2.99, 2.343, 9.267], [8.52, 3.013, 2.22], [1.922, 6.434, 6.057], [1.706, 1.35, 5.795], [6.066, 6.36, 9.389], [0.564, 2.96, 4.966], [7.598, 7.273, 7.591], [8.738, 4.781, 9.757], [8.084, 4.551, 4.691], [1.246, 0.801, 3.445], [7.388, 9.435, 5.196], [3.045, 1.883, 2.359], [6.518, 5.155, 1.025], [2.745, 0.786, 0.028], [6.856, 1.007, 4.497], [9.723, 3.7, 0.398], [2.108, 8.131, 6.474], [2.491, 10.157, 5.38], [2.377, 3.509, 6.267], [9.794, 10.091, 2.952], [2.273, 0.284, 7.072], [10.237, 5.856, 5.642], [7.803, 6.374, 9.556], [5.131, 5.028, 3.103], [8.672, 0.143, 1.67], [9.275, 1.025, 4.231], [9.048, 8.747, 4.725], [0.346, 5.959, 2.957], [3.153, 2.501, 4.378]]}}, "structure_relaxed_by_dft": {"cubic_cell_side_angstrom": 10.311, "positions_angstrom": {"C": [[9.555, 8.022, 7.921], [7.996, 8.884, 4.471], [4.702, 8.193, 6.575], [6.928, 6.787, 9.977], [6.29, 9.007, 0.655], [6.905, 8.267, 9.97], [0.79, 6.241, 8.212], [8.298, 7.706, 2.368], [9.435, 6.034, 6.399], [5.947, 8.588, 3.154], [2.088, 0.186, 3.085], [10.223, 10.25, 8.71], [4.083, 9.048, 1.474], [2.484, 7.253, 5.874], [7.755, 4.21, 6.673], [4.097, 4.437, 10.161], [2.086, 4.252, 8.688], [7.333, 4.239, 5.352], [2.975, 5.022, 9.514], [1.785, 4.606, 4.61], [4.165, 2.193, 4.93], [2.718, 4.247, 5.578], [8.822, 4.347, 0.488], [2.514, 6.312, 9.918], [6.425, 2.826, 3.483], [4.136, 0.153, 1.731], [4.619, 5.935, 5.67], [8.883, 2.028, 8.241], [3.193, 7.038, 0.578], [7.918, 6.289, 2.007], [9.09, 4.69, 6.963], [9.969, 5.099, 2.632], [5.767, 4.191, 8.282], [7.287, 1.607, 3.63], [0.959, 0.74, 9.13], [7.895, 10.267, 9.137], [7.001, 3.692, 7.832], [10.066, 2.72, 8.147], [7.605, 8.937, 8.977], [0.721, 3.782, 4.351], [6.219, 3.591, 4.754], [5.622, 3.119, 2.403], [4.925, 4.352, 2.325], [5.417, 6.91, 1.487], [1.216, 8.313, 9.378], [2.084, 9.132, 10.165], [10.134, 3.896, 3.239], [4.22, 6.314, 1.252], [5.843, 2.732, 10.201], [4.086, 4.609, 5.566], [4.85, 1.027, 6.988], [1.485, 6.946, 9.186], [3.099, 8.457, 0.691], [8.098, 8.293, 7.733], [8.929, 0.553, 8.251], [9.321, 8.35, 1.791], [7.595, 2.622, 8.517], [7.44, 8.404, 3.356], [8.749, 1.877, 4.004], [5.42, 8.363, 1.71], [9.139, 5.475, 1.454], [10.105, 4.087, 7.714], [6.918, 2.08, 9.634], [4.157, 9.014, 7.488], [3.957, 7.081, 6.02], [0.976, 2.111, 8.656], [4.295, 4.868, 1.216], [0.089, 8.862, 8.716], [5.264, 0.81, 1.298], [2.119, 2.842, 8.8], [4.902, 3.477, 5.242], [4.788, 10.251, 8.026], [6.296, 0.089, 0.612], [5.196, 3.749, 9.497], [3.874, 1.314, 6.123], [5.245, 2.277, 1.191], [0.958, 4.842, 8.11], [3.023, 0.818, 2.373], [10.043, 6.828, 7.502], [2.531, 0.655, 6.152], [9.483, 2.59, 2.853], [7.176, 0.727, 10.041], [1.982, 0.187, 9.93], [6.696, 6.227, 1.069], [9.622, 9.8, 1.92]], "H": [[4.185, 2.539, 1.077], [8.736, 0.251, 7.204], [8.57, 6.527, 5.957], [0.083, 10.104, 1.216], [5.806, 10.03, 8.323], [7.859, 8.938, 6.888], [10.264, 1.939, 2.444], [4.27, 0.272, 8.932], [7.583, 5.784, 2.926], [7.256, 1.005, 2.719], [5.799, 1.55, 6.886], [9.754, 6.168, 0.868], [5.743, 8.311, 6.275], [5.707, 5.992, 5.677], [5.393, 7.898, 3.803], [2.08, 9.417, 3.197], [2.013, 5.424, 3.931], [7.974, 3.742, 0.796], [5.676, 9.598, 3.483], [4.76, 1.587, 4.246], [5.286, 4.998, 7.745], [2.254, 7.463, 4.82], [8.79, 2.462, 4.925], [9.956, 7.817, 1.093], [3.15, 8.8, 7.824], [3.012, 2.376, 9.196], [8.768, 2.731, 2.055], [1.956, 6.341, 6.129], [1.74, 1.355, 5.864], [6.154, 6.383, 9.313], [0.61, 2.908, 4.991], [7.579, 7.35, 7.553], [8.594, 4.729, 9.805], [8.106, 4.561, 4.655], [1.314, 0.75, 3.588], [7.398, 9.454, 5.174], [2.978, 1.904, 2.332], [6.499, 5.17, 0.948], [2.695, 0.861, 0.063], [6.844, 0.994, 4.429], [9.693, 3.695, 0.381], [2.085, 8.077, 6.46], [2.499, 10.135, 5.44], [2.483, 3.337, 6.123], [9.971, 10.052, 2.916], [2.285, 0.264, 7.136], [10.188, 5.931, 5.602], [7.887, 6.443, 9.579], [5.017, 5.049, 3.15], [8.731, 0.093, 1.734], [9.217, 0.916, 4.243], [9.049, 8.741, 4.698], [0.152, 5.951, 3.099], [3.24, 2.405, 4.397]]}}, "run_times": ["melt and quenches on learned NEPs in LAMMPS, and an anneal on PET-MAD-S 1.6, 6 runs (138 to 139 atoms): 6,559 to 9,698 s each on 4 vCPUs (AMD EPYC, Intel Xeon).", "r²SCAN+rVV10 relaxation in VASP, 5 runs (138 to 139 atoms): 298 to 2,368 s each on 16 vCPUs (AMD EPYC, Intel Xeon).", "r²SCAN response to a field in VASP, with no result, 2 runs: 115 to 4,505 s each on 16 vCPUs (AMD EPYC, Intel Xeon).", "r²SCAN+rVV10 elastic constants in VASP, 5 runs (138 to 139 atoms): 799 to 1,213 s each on 16 vCPUs (AMD EPYC, Intel Xeon).", "HSE06 levels in VASP, 4 runs (138 to 139 atoms): 64 to 810 s each on 16 vCPUs (AMD EPYC, Intel Xeon).", "r²SCAN optical spectrum in VASP, 4 runs (138 to 139 atoms): 229 to 710 s each on 16 vCPUs (AMD EPYC, Intel Xeon).", "r²SCAN response to a field in VASP, 2 runs (139 atoms): 1,543 to 2,872 s each on 16 vCPUs (AMD EPYC, Intel Xeon).", "r²SCAN+rVV10 force constants in VASP, 2 runs (139 atoms): 677 to 695 s each on 16 vCPUs (AMD EPYC)."]}